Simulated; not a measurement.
{"formula": "Pt3Bi2S2", "space_group": "I2_13", "property": "optical response and colour of a metal", "method": {"name": "r²SCAN", "program": "dft", "known_error": "In our tests on 21 metals, its reflectance near 633 nm missed the measured one by 4 percentage points in the median, but by 19 to 28 in copper, TiN and AuAl₂, and in an earlier test by 38 in VN."}, "notes": ["The spectrum is that of independent particles, without local fields or spin–orbit coupling. The free electrons' damping isn't calculated, but taken as 0.1 eV. The transitions between bands are smeared by 0.1 eV, and their lifetimes, which would smooth peaks and dips, are left out.", "A reflectance is a flat surface's at normal incidence, and the colour is that of its mirror reflection in daylight. They and ε are means over polarisations. The film is free-standing and has that mean ε, and the sunlight is AM1.5G. The sphere is far smaller than the wavelength, and a value for a range is a mean over photon energy.", "The lowest plasmon is taken as the first energy at which ε₁ rises through zero with an ε₂ under 2, or under 5 if that zero is sharp. The strongest peak of energy loss can lie far higher. Over 8 eV ε₁ often grazes zero, so the plasmon can be many eV wide, and another zero could have counted. Its energy hasn't been tested against measurement."], "caution": "The crystal's structure or ground state is in some doubt; see the notes after the results.", "values": {"unscreened_plasma_energy_of_free_electrons_eV": 3.03, "lowest_plasmon_eV": 19.19, "interband_onset_eV": null, "reflectance_percent": {"450 nm": 45, "550 nm": 49, "633 nm": 48, "650 nm": 48}, "permittivity_at_633_nm": {"ε1": 3.7, "ε2": 17}, "interband_ε2": {"0.5 eV": 64, "0.75 eV": 40, "1 eV": 31, "1.25 eV": 23, "1.5 eV": 21, "2 eV": 18, "3 eV": 12, "5 eV": 6.7}, "colour_CIELAB": {"L*": 76, "a*": -1, "b*": 4, "C*": 4}, "sunlight_absorbed_by_an_opaque_piece_percent": 47, "daylight_through_a_10_nm_film_percent": 26, "absorption_of_a_small_sphere_in_water_um2_per_um3": {"400 to 700 nm": 16, "700 to 1350 nm": 5.9}, "mean_interband_ε2_from_800_to_2500_nm": 33}, "structure": {"cell": {"a": 8.495}, "sites": [["Pt", "12b", 0.2916, 0, 0.25], ["Bi", "8a", 0.0087, 0.0087, 0.0087], ["S", "8a", 0.273, 0.273, 0.273]], "relaxed_in": "r²SCAN", "starting_structure": "a measured one from the Crystallography Open Database"}, "ground_state": {"method": "r²SCAN", "program": "dft", "energy_above_hull_meV_per_atom": 51, "magnetic_order": "none"}, "notes_on_the_results": {"notes": ["The mean ε₁ first rises through zero at 0.33 eV, but with an ε₂ of 58 that is too damped to count as a plasmon. The lowest zero that is sharp, or has little loss, is the plasmon at 19.19 eV.", "Up to 8 eV, the mean ε₂ of the transitions between bands has a local peak of 63 at 0.5 eV. It is already over 1 at 0.3 eV, the lowest energy that is looked at, so no onset is given. A clear window, in which it stays under 1 just above the plasmon, is looked for only where the plasmon lies under 5 eV.", "The absorption of a small sphere of it in water has no strong, clear peak between 0.5 and 5 eV, but rises to 63 μm² per μm³ by 5 eV. The sphere's plasmon needs ε₁ near −3.5 and a small ε₂.", "The remaining notes are on the crystal's structure and ground state.", "Learned potentials relaxed some other structures of this formula and put them higher, and DFT didn't calculate them, so one may still be lower.", "Spin–orbit coupling takes the ground state's density of states at the Fermi level from 0.19 to 0.25 per eV per atom."]}, "run_times": {"this_property": ["r²SCAN single point with independent-particle optics (14 atoms, 6×6×6 k-mesh, 117 empty bands): 26 min on 4 vCPUs (AMD EPYC)."]}}